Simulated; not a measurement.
{"title": "Selective deposition: a molecule's loss from a full layer of aniline on bare C54-TiSi₂(001), by H₂ [hydrogen]", "notation": "A star marks what is bound to the surface. Where an atom or a bond is called the face's, it may be the layer's.", "scope": "Only a few sorts of loss were searched, and “the by-product” is whatever leaves the layer. The co-reactant has to react within the layer. Any that splits elsewhere on the metal and diffuses in is left out. No other isomer of what leaves was searched.", "series": [{"series": "Selective deposition: a molecule's loss from a layer of aniline on each surface, by H₂ [hydrogen]", "what_changes": "the surface"}, {"series": "Selective deposition: a molecule's loss from a layer of each inhibitor on bare C54-TiSi₂(001), by H₂ [hydrogen]", "what_changes": "the inhibitor"}, {"series": "Selective deposition: a molecule's loss from a layer of aniline on bare C54-TiSi₂(001), by each co-reactant", "what_changes": "the co-reactant"}], "method": {"slab": "The slab was cut from the bulk crystal, with 4 atomic layers. The lowest 2 are held at the bulk's places. It carries a layer of C₆H₆N and H from aniline, held by N–Ti bonds (aniline → C₆H₆N* + H*), with 7 in the cell, or 4.5 per nm². Learned potentials proposed that packing, and it's full by our own criterion. For each sort of loss up to three molecules were tried, from the half that the potential finds better held (or the nearest pairs, for a disulfide), and the easiest is given. A weaker one may go sooner, and the last ones later. For this record DFT relaxed all but the 48 held atoms of the slab's 194 (Ti₃₂Si₆₄C₄₂H₄₉N₇), in a periodic cell of 12.55 by 12.62 Å at 98° (1.57 nm²) that is 30 Å high.", "dft": "Plane-wave PAW DFT, with a cutoff of 510 eV (around which the plane waves fade out), a 2×2 mesh of k-points shifted from Γ by 0.5 and 0.5 of a step, Gaussian smearing of 0.2 eV and a dipole correction. Each gas is one molecule in a box, at the same cutoff. Structures were converged on r²SCAN+rVV10's own forces, to 0.03 eV/Å unless a doubt says otherwise, by our optimiser, in which a learned potential only chooses the next point. Each energy is then a single point with a search for lower electronic states, magnetic ones included. The values in optB88-vdW, rev-vdW-DF2 and RPBE are such single points on r²SCAN+rVV10's structures, and not those methods' own minima or saddles. RPBE has no dispersion term, so can put a state that dispersion binds, as it does a large adsorbed molecule, far too high.", "search_for_poses": "The bound state is the lowest unreacted one that the searches for reactions met, so only places near the reacting sites were tried.", "search_for_reactions": "The sorts of reaction were chosen by rule, from the molecule's groups and the face's sites. Each was searched with the potential PET-MAD (PET-MAD-S 1.6, learned from r²SCAN without spin), with D3(BJ) added, from many docked starts at a few sites of each kind, by climbing from half-made bonds and by driving them. DFT followed the likeliest paths of the likeliest sorts, going by their tops and by how firmly their products are held. A product is its own path's, and a lower one may lie at another site. A saddle has a negative curvature in DFT, and was followed down on both sides. No barrier was searched for between the gas, the bound state and a path's own start. A lower path, or another reaction altogether, may exist.", "warnings": "The optimiser's points go through the program's interface for dynamics, which can warn of a trajectory's energy whenever the search jumps to an unrelated structure. A real change of electronic state at a given structure shows against its single point, and is then listed as a doubt.", "states": "All of these are r²SCAN+rVV10's, unless a key names another method. An atom's number is its place in the cell, and a bonded neighbour is any atom within about 1.3 times the sum of the covalent radii, which at a saddle can be a mere contact. Energies count from the surface before the step, with any arriving gas far away. An imaginary wavenumber is from DFT's curvature along a direction that the optimiser's model gave, so its size is a lower limit. Where a molecule has no bound empty level, its LUMO is a state of its box. A d band's centre is taken from 10 eV below the Fermi level to 5 eV above. The dipole is the whole cell's, and is positive where its positive end is on top. Lists of vibrations hold the other atoms still, and so can give a smaller imaginary one. Positions are those of the molecule and the atoms that hold it, with the vacuum along +z."}, "known_errors": ["This method's transition states missed our check against measurements: r²SCAN+rVV10 put 18 of 19, mostly of small molecules on silicon and metals, lower against the gas than experiments do, and was off by 0.38 eV on average (76% of their mean size, or 3.7 decades in a rate at 250 °C), and rev-vdW-DF2 by 0.30 eV (59%). A second check judged r²SCAN+rVV10's mean errors by pass marks that we fixed beforehand. Its measurements are mostly of small molecules, and its desorptions mostly of weakly bound ones, near 200 K. The 55 free-energy barriers to desorption from metals were 22% off, mostly too high, which passes, but is no better than guessing one value for all (rev-vdW-DF2 was 30% off, mostly too low, and misses). Without Au and Ag r²SCAN+rVV10's error is 32%, which would miss. The 31 on bare oxides and graphite were 18% off, which passes (rev-vdW-DF2 was 29% off, and misses). The 20 prefactors of desorption were 1.5 decades off, mostly too high, which only just passes, but is no better than guessing one value for all. The 16 free-energy barriers to a first reaction on metals were 26% off, mostly too low, which misses (rev-vdW-DF2 was 26% off, mostly too low, and misses). The 14 free-energy barriers to a layer's decomposition on metals were 51% off, mostly too high, which misses, and is no better than guessing one value for all (rev-vdW-DF2 was 50% off, and misses). The worst was four times too high, in a perfect layer that left its fragments no free site, and 3 more layers gave no value. The 10 chances that a precursor reacts at a collision were 4.2 decades off, too high in 8, which misses, and is no better than guessing one value for all (rev-vdW-DF2 was 4.0 decades off, too high in 8, and misses). About half of those references are our estimates from the dose that saturates a face, whereas the calculation is for its best site. The 12 chances that H₂ or CH₄ reacts at a collision with a metal were 1.6 decades off, too high in 12, which passes (rev-vdW-DF2 was 1.0 decades off, too high in 10, and passes). The 43 full layers' densities were 27% off, which misses. On metals the outcome was right for 42 of 43 molecules that react on heating, and 18 of 27 that leave whole, which misses. Another 5 of its slowest cases hadn't ended. No rate was checked for a precursor of Mo, Ru or Hf, on a native oxide, or for any precursor on a layer.", "Outside the rates, energies are electronic ones, extrapolated to no smearing, with no zero-point, thermal or entropy terms and no spin–orbit coupling. They hold for this slab and coverage, and the slab's size wasn't varied for this case.", "The layer is one small, perfect patch, and its neighbours' rearranging adds noise to every energy. A molecule beside a gap, a step or an earlier loss may go much sooner. One that has made further bonds to the face or to its neighbours, which this layer leaves out, may go much later.", "These are calculated steps on ideal slabs, and no forecast of whether or where a film grows, even where the methods agree. A rule that we built on such steps called 22 of 50 published cases of selective deposition rightly (44%), where always saying “no selectivity” gets 25.", "The TiSi₂(001) slab isn't in its lowest form. The values here count from the slab as it was prepared, unless they say otherwise. We didn't test whether a state has taken a lower form."], "doubts": ["Some of these results are doubtful; see the notes after them."], "binding": {"value": {"quantity": "adsorption energy, which is negative where it binds. With its sign turned it's the barrier to desorption, if none lies in the way of adsorption", "eV": {"r²SCAN+rVV10": -0.2, "optB88-vdW": -0.14, "rev-vdW-DF2": -0.14, "RPBE": 0.18}, "agreement": "The slab's 3 methods with dispersion agree on the sign, and span 0.06 eV, or 30% of r²SCAN+rVV10's value. RPBE, without dispersion, has the opposite sign to r²SCAN+rVV10."}, "held_by": "no bond or hydrogen bond, going by distances", "shortest_distances_Å": {"its H to the face's Ti": 2.02}, "its_most_stretched_bond": "H–H, by 6%", "states": {"the surface alone": {"bonded_neighbours_Å": {"Ti77": "H138 1.95, H152 1.97, 8 Si at 2.57 to 2.89"}, "bader_charges_e": {"Ti77": 1.33}, "work_function_eV": 3.91, "d_band_centres_from_the_fermi_level_eV": {"Ti77": 0.56}, "dipole_e_Å": -0.02}, "the free molecule": {"bonded_neighbours_Å": {"H195": "H196 0.74", "H196": "H195 0.74"}, "bader_charges_e": {"H195": 0.0, "H196": 0.0}, "homo_lumo_gap_eV": {"r²SCAN+rVV10": 10.91}}, "the bound molecule": {"bonded_neighbours_Å": {"Ti77": "H138 1.94, H152 1.98, H195 2.02, H196 2.03, 8 Si at 2.62 to 2.90", "H195": "H196 0.79, Ti77 2.02", "H196": "H195 0.79, Ti77 2.03"}, "bader_charges_e": {"Ti77": 1.35, "H195": -0.04, "H196": -0.02, "sum over the atoms from the gas": -0.06}, "work_function_eV": 3.89, "dipole_e_Å": -0.01}}, "vibrations": {"method": "r²SCAN+rVV10, harmonic, with imaginary wavenumbers written as negative", "moving_atoms": "H3", "zero_point_energy_less_the_reactants_eV": 0.14, "wavenumbers_per_cm": [3619, 1842, 1192, 660, 657, 592, 470, 376, 362]}, "positions_Å": "Ti77 4.88 3.84 12.55; H195 5.35 3.51 14.49; H196 4.65 3.15 14.45"}, "reactions": [{"sort": "the group's replacement by the co-reactant", "equation": "C₆H₆N* + H₂ → aniline + H*", "reacting_bonds": {"where_the_path's_search_began": "at a Ti atom bonded to one N, eight Si and two Ti, for the second molecule that was tried", "bonds_to_form": ["H196–N97"], "bonds_to_break": ["H195–H196"], "pairs_that_the_search_drew_together": ["H195–Ti76"], "bonds_free_to_break_or_stay": ["N97–Ti76"]}, "outcome": "One saddle was found on the path.", "doubts": ["Some of these results are doubtful; see the notes after them."], "values": [{"quantity": "barrier, from the bound molecule to the highest saddle", "eV": {"r²SCAN+rVV10": 1.04, "optB88-vdW": 1.05, "rev-vdW-DF2": 0.99, "RPBE": 0.97}, "agreement": "The slab's 3 methods with dispersion span 0.06 eV, or 6% of r²SCAN+rVV10's value."}, {"quantity": "energy of the highest saddle, from the reactants apart", "eV": {"r²SCAN+rVV10": 0.84, "optB88-vdW": 0.91, "rev-vdW-DF2": 0.85, "RPBE": 1.15}, "agreement": "The slab's 3 methods with dispersion agree on the sign, and span 0.07 eV, or 8% of r²SCAN+rVV10's value. RPBE, without dispersion, has the same sign as r²SCAN+rVV10."}, {"quantity": "reaction energy with all the products on the surface, from the reactants apart", "eV": {"r²SCAN+rVV10": -0.34, "optB88-vdW": -0.2, "rev-vdW-DF2": -0.24, "RPBE": 0.1}, "agreement": "The slab's 3 methods with dispersion agree on the sign, and span 0.14 eV, or 41% of r²SCAN+rVV10's value. RPBE, without dispersion, has the opposite sign to r²SCAN+rVV10."}, {"quantity": "reaction energy with the by-product in the gas, from the reactants apart", "eV": {"r²SCAN+rVV10": 1.38, "optB88-vdW": 1.65, "rev-vdW-DF2": 1.37, "RPBE": -0.06}, "agreement": "The slab's 3 methods with dispersion agree on the sign, and span 0.28 eV, or 20% of r²SCAN+rVV10's value. RPBE, without dispersion, has the opposite sign to r²SCAN+rVV10."}, {"quantity": "desorption energy of the by-product, which includes the surface's relaxation afterwards, with no barrier searched for", "eV": {"r²SCAN+rVV10": 1.72, "optB88-vdW": 1.85, "rev-vdW-DF2": 1.61, "RPBE": -0.16}, "agreement": "The slab's 3 methods with dispersion agree on the sign, and span 0.24 eV, or 14% of r²SCAN+rVV10's value. RPBE, without dispersion, has the opposite sign to r²SCAN+rVV10."}], "states": [{"state": "the path's start", "is": "a minimum", "energy_eV": 0.14, "lengths_Å": {"H196–N97": 2.53, "H195–H196": 0.75, "H195–Ti76": 3.93, "N97–Ti76": 1.98}}, {"state": "the saddle", "is": "a saddle", "energy_eV": 0.84, "lengths_Å": {"H196–N97": 1.54, "H195–H196": 0.88, "H195–Ti76": 3.12, "N97–Ti76": 2.07}, "angles_deg": {"H195–H196–N97": 173, "Ti76–N97–H196": 90}, "imaginary_wavenumber_per_cm": 758, "bonded_neighbours_Å": {"Ti76": "N97 2.07, Si87 2.56, Si67 2.64, Si91 2.65, Si92 2.68, Si60 2.68, Si82 2.73, Si84 2.86", "N97": "H104 1.02, C98 1.41, Ti76 2.07", "H195": "H196 0.88, Si84 1.90", "H196": "H195 0.88"}, "bader_charges_e": {"Ti76": 1.42, "N97": -1.24, "H195": -0.33, "H196": 0.24}, "work_function_eV": 3.88, "dipole_e_Å": 0.01, "other_bonds_since_the_reactants": "Si84–H195 formed"}, {"state": "the path's end", "is": "a minimum", "energy_eV": -0.34, "lengths_Å": {"H196–N97": 1.02, "H195–H196": 2.64, "H195–Ti76": 3.03, "N97–Ti76": 2.29}, "bonded_neighbours_Å": {"Ti76": "N97 2.29, 8 Si at 2.60 to 2.91", "N97": "H196 1.02, H104 1.02, C98 1.45, Ti76 2.29", "H195": "Si84 1.52", "H196": "N97 1.02"}, "bader_charges_e": {"Ti76": 1.37, "N97": -1.17, "H195": -0.69, "H196": 0.4}, "work_function_eV": 3.8, "dipole_e_Å": 0.08, "other_bonds_since_the_reactants": "Si84–H195 formed"}, {"state": "the surface after the step", "is": "a minimum", "lengths_Å": {"H195–Ti76": 3.0}, "bonded_neighbours_Å": {"Ti76": "8 Si at 2.53 to 2.84", "H195": "Si84 1.53"}, "bader_charges_e": {"Ti76": 1.25, "H195": -0.69}, "work_function_eV": 3.99, "dipole_e_Å": -0.08, "other_bonds_since_the_reactants": "Si84–H195 formed"}, {"state": "the leaving gas", "is": "a molecule of C₆H₇N", "lengths_Å": {"H196–N97": 1.01}, "bonded_neighbours_Å": {"N97": "H196 1.01, H104 1.01, C98 1.39", "H196": "N97 1.01"}, "bader_charges_e": {"N97": -1.15, "H196": 0.39}, "homo_lumo_gap_eV": {"r²SCAN+rVV10": 4.29}}], "vibrations_at_its_top": {"method": "r²SCAN+rVV10, harmonic, with imaginary wavenumbers written as negative", "moving_atoms": "C6H9NSi", "zero_point_energy_less_the_reactants_eV": 0.1, "wavenumbers_per_cm": [3400, 3177, 3171, 3157, 3149, 3134, 2272, 1822, 1621, 1608, 1513, 1486, 1383, 1361, 1247, 1241, 1192, 1185, 1173, 1129, 1096, 1046, 1016, 996, 976, 906, 874, 836, 829, 768, 711, 671, 633, 613, 598, 576, 567, 499, 471, 421, 324, 300, 268, 196, 171, 157, 122, 117, 60, 41, -749]}, "positions_Å": {"the saddle": "Ti76 5.67 8.46 12.56; Si84 8.47 7.87 12.39; N97 5.91 8.57 14.61; C98 5.62 7.87 15.80; C99 5.09 6.57 15.78; C100 4.90 5.87 16.96; C101 5.22 6.44 18.19; C102 5.72 7.74 18.22; C103 5.93 8.45 17.04; H104 6.04 9.55 14.85; H105 4.82 6.12 14.84; H106 4.47 4.87 16.92; H107 5.06 5.89 19.11; H108 5.96 8.21 19.16; H109 6.33 9.46 17.07; H195 8.26 8.17 14.26; H196 7.42 8.32 14.45", "the surface after the step": "Ti76 5.77 8.57 12.34; Si84 8.43 7.91 12.53; H195 8.24 8.20 14.02"}, "notes_on_the_results": {"doubts": ["By the path's end, Si84–H195 formed too. The energies include that."]}}], "rates": {"about": "Rates are by transition-state theory, from each named method's energies on r²SCAN+rVV10's structures, with a value for each temperature. The spread is the range of the methods' logarithms. rev-vdW-DF2 and optB88-vdW are close kin, so their agreement shows little. Gases are ideal, with their translation, rigid rotation, symmetry number and spin. Calculated vibrations are r²SCAN+rVV10's harmonic ones, of the whole molecule and of the surface's light atoms that it engages. A small imaginary one counts as real, and any under 50 cm⁻¹ is raised to that. Every site is taken to cover 0.2 nm², to match the calculated one, to ignore its neighbours and to trap each molecule that strikes it while it's empty. Desorption follows from that by detailed balance. “At once” marks a constant over kT/h, about 10¹³ s⁻¹, where this theory fails and no spread is given. A reaction's rate is how fast an unreacted site is converted for good, if that were its only reaction. A layer's group that leaves as a molecule counts as lost only once it's in the gas. The rate includes the wait for a molecule, so it can't exceed the collisions, and methods that all reach that limit may still differ on the barrier. Tunnelling, other conformers and a weakly bound molecule's free gliding are left out, so the spread isn't the whole error. These are single steps on an ideal face, and not rates of growth.", "celsius": [150, 250, 350, 450], "gas_pressure_Pa": 10, "log10_collisions_with_a_site_per_second": [5.3, 5.2, 5.2, 5.1], "the_whole_molecule": {"vibrations": "calculated", "entropy_of_adsorption_J_per_mol_K_at_250_C_and_1_bar": -118, "desorption": {"log10_rate_constant_per_second": {"r²SCAN+rVV10": ["at once", "at once", "at once", "at once"], "rev-vdW-DF2": ["at once", "at once", "at once", "at once"], "optB88-vdW": ["at once", "at once", "at once", "at once"]}}, "log10_share_of_sites_taken_if_it_did_not_react": {"r²SCAN+rVV10": [-8.7, -9.0, -9.2, -9.3], "rev-vdW-DF2": [-9.3, -9.5, -9.6, -9.7], "optB88-vdW": [-9.4, -9.6, -9.7, -9.7], "spread": [0.7, 0.6, 0.5, 0.4]}}, "reactions": [{"equation": "C₆H₆N* + H₂ → aniline + H*", "vibrations": "calculated", "over_its_transition_state_from_the_bound_molecule": {"log10_prefactor_per_second_at_250_C": 12.4, "arrhenius_activation_energy_eV_at_250_C": {"r²SCAN+rVV10": 0.99, "rev-vdW-DF2": 0.94, "optB88-vdW": 1.0}, "log10_rate_constant_per_second": {"r²SCAN+rVV10": [0.6, 2.9, 4.4, 5.5], "rev-vdW-DF2": [1.2, 3.3, 4.8, 5.8], "optB88-vdW": [0.5, 2.8, 4.3, 5.4], "spread": [0.7, 0.5, 0.5, 0.4]}}, "log10_reverse_rate_constant_per_second": {"r²SCAN+rVV10": [0.8, 3.2, 4.8, 5.9], "rev-vdW-DF2": [1.9, 4.1, 5.5, 6.6], "optB88-vdW": [1.6, 3.8, 5.3, 6.4], "spread": [1.1, 0.9, 0.7, 0.7]}, "desorption_of_its_by_product": {"log10_prefactor_per_second_at_250_C": 18.1, "arrhenius_activation_energy_eV_at_250_C": {"r²SCAN+rVV10": 1.62, "rev-vdW-DF2": 1.5, "optB88-vdW": 1.74}, "log10_rate_constant_per_second": {"r²SCAN+rVV10": [-1.2, 2.5, 5.0, 6.8], "rev-vdW-DF2": [0.2, 3.6, 5.9, 7.6], "optB88-vdW": [-2.7, 1.3, 4.0, 5.9], "spread": [2.9, 2.3, 1.9, 1.7]}}, "log10_chance_that_a_colliding_molecule_reacts_before_it_leaves": {"r²SCAN+rVV10": [-15.3, -12.0, -10.1, -9.0], "rev-vdW-DF2": [-15.2, -12.0, -10.1, -9.0], "optB88-vdW": [-18.5, -14.5, -11.8, -10.0], "spread": [3.3, 2.5, 1.7, 1.0]}, "log10_rate_per_site_per_second": {"r²SCAN+rVV10": [-10.1, -6.8, -5.0, -3.9], "rev-vdW-DF2": [-9.9, -6.8, -5.0, -3.9], "optB88-vdW": [-13.2, -9.3, -6.7, -4.9], "spread": [3.3, 2.5, 1.7, 1.0]}}]}, "notes_on_the_results": {"doubts": ["This four-layer slab takes a slight (2×1) distortion, which is calculated and not a measured one.", "The layer is crowded, in that its weakest molecule gains 0.7 eV less than a lone one in r²SCAN+rVV10. Any one molecule's loss can relieve that, so a fast loss may only thin the layer."]}, "run_times": ["r²SCAN+rVV10 relaxation, with the learned potential PET-MAD choosing the steps, 6 runs (182 to 196 atoms): 169 to 860 s each on 16 vCPUs (AMD EPYC, Intel Xeon).", "r²SCAN+rVV10 single point, with a search for lower electronic states, 9 runs (182 to 196 atoms): 727 to 3,117 s each on 16 vCPUs (AMD EPYC, Intel Xeon).", "r²SCAN+rVV10 relaxation of a molecule in the DFT code, with the learned potential PET-MAD choosing the steps, 2 runs (2 to 14 atoms): 15 to 29 s each on 8 vCPUs (AMD EPYC).", "r²SCAN+rVV10 single point of a molecule in the DFT code, with a search for lower electronic states, 2 runs (2 to 14 atoms): 15 to 52 s each on 8 vCPUs (AMD EPYC).", "search for the step's paths with the learned potential PET-MAD and D3(BJ) (196 atoms): 2,290 s on 32 vCPUs (Intel Xeon).", "r²SCAN+rVV10 search for saddles and their ends in the DFT code, with the learned potential PET-MAD choosing the steps (196 atoms): 6,243 s on 16 vCPUs (Intel Xeon).", "anneals by molecular dynamics, and relaxations with a learned potential, and not DFT (182 atoms): 75 s on one shared H100.", "rev-vdW-DF2 single point of a molecule in the DFT code, with a search for lower electronic states, 2 runs (2 to 14 atoms): 9 to 81 s each on 8 vCPUs (AMD EPYC, Intel Xeon).", "optB88-vdW single point of a molecule in the DFT code, with a search for lower electronic states, 2 runs (2 to 14 atoms): 10 to 77 s each on 8 vCPUs (AMD EPYC, Intel Xeon).", "RPBE single point of a molecule in the DFT code, with a search for lower electronic states, 2 runs (2 to 14 atoms): 5 to 43 s each on 8 vCPUs (AMD EPYC, Intel Xeon).", "rev-vdW-DF2 single point, with a search for lower electronic states (194 atoms): 522 s on 16 vCPUs (Intel Xeon).", "optB88-vdW single point, with a search for lower electronic states (194 atoms): 525 s on 16 vCPUs (Intel Xeon).", "RPBE single point, with a search for lower electronic states (194 atoms): 466 s on 16 vCPUs (AMD EPYC).", "rev-vdW-DF2 single points on 4 structures in the DFT code, with a search for lower electronic states (196 atoms): 1,522 s on 16 vCPUs (AMD EPYC).", "optB88-vdW single points on 4 structures in the DFT code, with a search for lower electronic states (196 atoms): 5,118 s on 16 vCPUs (Intel Xeon).", "RPBE single points on 4 structures in the DFT code, with a search for lower electronic states (196 atoms): 1,406 s on 16 vCPUs (AMD EPYC).", "r²SCAN+rVV10 force constants by finite differences in the DFT code, 9 runs (182 to 196 atoms): 202 to 5,695 s each on 16 vCPUs (AMD EPYC, Intel Xeon).", "r²SCAN+rVV10 force constants by finite differences in the DFT code, 2 runs (2 to 14 atoms): 29 to 1,442 s each on 8 vCPUs (AMD EPYC, Intel Xeon)."]}